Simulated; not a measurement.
{"material": "amorphous Y₂O₃ on InAs", "family": "amorphous insulators on silicon, germanium and other cubic channels", "design": {"channel": "InAs", "host": "Y", "guest": "Y", "share": 0.3, "nitrogen": 0}, "what": "one periodic stack of partly crystallised Y₂O₃ and InAs(001), with two interfaces", "formula": "In48Y58As40O99", "method": "A stack is periodic, with two abrupt interfaces on InAs(001), and has no native oxide, interlayer, hydrogen or fixed charge. Both of the channel's faces end in In. The insulator has just enough extra anions to take the electrons of the faces' cut bonds. The insulator was melted and quenched between the faces by the learned potential PET-MAD, with every mass set to 25 u, under restraints that keep the channel whole, its back bonds free of anions, the anions apart and the film unpolarised. Then r²SCAN relaxed it for up to about eight steps at one k-point, with the channel's inner planes held, and lined up the two sides by the potentials at their atoms. The insulator's edges are medians over 6 cells of the glass alone, which PET-MAD quenched and r²SCAN relaxed. They are from PBE0 with 1/ε∞ of exact exchange, in one snapshot of PET-MAD's zero-point and 300 K vibrations. The channel's edges are HSE06's at r²SCAN's lattice, with the valence edge raised as spin–orbit coupling raises r²SCAN's. The code is our DFT code, but for the channel's lattice and spin–orbit shift and the glass's ε∞, which are VASP's.", "check_against_measurements": {"summary": "This method failed its check, against internal photoemission from one group on 12 channels and photoemission from seven groups on silicon. Between channels, a change in the insulator's conduction edge over the channel's valence edge was 0.68 eV off (root mean square), where 0.5 was allowed and predicting no change gives 0.70. A change of insulator was 0.69 eV off for electrons, against 0.64, and 0.87 for holes, against 0.92. Without silica, both were about twice as far off as predicting no change. Against internal photoemission, the conduction edges of insulators other than silica lay 0.5 eV too low on silicon, on average, and 0.5 eV too high on germanium. Barriers for holes were 0.7 eV too high on average, and Al₂O₃'s and HfO₂'s on silicon 0.9 to 2.3 eV too high. Nine of the alloy channels weren't compared, SiGe among them. The channel's gap, which the barrier for electrons subtracts, is unchecked, as are the density, the permittivity and the bonds.", "properties": {}}, "caveats": ["The potential feels no long-range field, and it sets where the ions near the interface end up, and so the interface's dipole. Melting eight pairs again in r²SCAN moved their mean barriers by up to 0.7 eV, and the standard errors leave that out.", "A stack has a gap if r²SCAN gives it over 0.3 eV at its one k-point. The others are averaged in, and the mean is unsound if they are the majority.", "By our own rule, a cell is partly crystallised if its cations' strongest Bragg peak is over half a perfect crystal's. Glassy ones have 0.15 to 0.4 of it, and some lie between.", "The hybrid's gaps of these glasses can miss those of real films by about 2 eV either way. Silica's is 9.9 eV against a measured 8.9 (Afanas'ev and Stesmans, 2000)."], "this_stack": {"electron_barrier_ev": 2.899, "hole_barrier_ev": 2.328, "r2scan_gap_at_one_k_point_ev": 1.324}, "mean_of_all_stacks": {"electron_barrier_ev": 2.838, "hole_barrier_ev": 2.389, "percent_with_a_gap": 100.0}, "partly_crystallised": true, "strongest_bragg_peak_of_the_cations": 0.684, "mean_atom_of_the_channel_faces": {"bonds_to_insulator_anions": 2.25, "bonds_to_insulator_cations": 0.0, "bonds_along_the_face": 0.0, "share_with_under_four_bonds": 0.0}, "largest_force_left_ev_angstrom": 0.085, "quench_ps": 13.8, "structure_from_learned_potential": {"lattice_angstrom": [[12.219, 0.0, 0.0], [0.0, 12.219, 0.0], [0.0, 0.0, 32.891]], "sites_fractional": [["In", 0.0012, 0.986, 0.4558], ["In", 0.2548, 0.2574, 0.4663], ["In", 0.0048, 0.5034, 0.4607], ["In", 0.2251, 0.7156, 0.4791], ["In", 0.4943, 0.0182, 0.4729], ["In", 0.7505, 0.2173, 0.4726], ["In", 0.4882, 0.4918, 0.4613], ["In", 0.7707, 0.7685, 0.4575], ["As", 0.123, 0.3694, 0.4172], ["As", 0.3726, 0.1267, 0.42], ["As", 0.1361, 0.8548, 0.4193], ["As", 0.3696, 0.6338, 0.4218], ["As", 0.6336, 0.3678, 0.4215], ["As", 0.8746, 0.124, 0.4164], ["As", 0.6159, 0.8812, 0.4223], ["As", 0.8775, 0.6242, 0.4141], ["In", 0.9987, 0.2494, 0.37], ["In", 0.2487, 0.9957, 0.3729], ["In", 0.0037, 0.7513, 0.3695], ["In", 0.2517, 0.5017, 0.3725], ["In", 0.5018, 0.2537, 0.3724], ["In", 0.7454, 0.9973, 0.3716], ["In", 0.4994, 0.7506, 0.3728], ["In", 0.7453, 0.4953, 0.371], ["As", 0.125, 0.125, 0.3251], ["As", 0.375, 0.375, 0.3251], ["As", 0.125, 0.625, 0.3251], ["As", 0.375, 0.875, 0.3251], ["As", 0.625, 0.125, 0.3251], ["As", 0.875, 0.375, 0.3251], ["As", 0.625, 0.625, 0.3251], ["As", 0.875, 0.875, 0.3251], ["In", 0.0, 0.0, 0.2786], ["In", 0.25, 0.25, 0.2786], ["In", 0.0, 0.5, 0.2786], ["In", 0.25, 0.75, 0.2786], ["In", 0.5, 0.0, 0.2786], ["In", 0.75, 0.25, 0.2786], ["In", 0.5, 0.5, 0.2786], ["In", 0.75, 0.75, 0.2786], ["As", 0.125, 0.375, 0.2322], ["As", 0.375, 0.125, 0.2322], ["As", 0.125, 0.875, 0.2322], ["As", 0.375, 0.625, 0.2322], ["As", 0.625, 0.375, 0.2322], ["As", 0.875, 0.125, 0.2322], ["As", 0.625, 0.875, 0.2322], ["As", 0.875, 0.625, 0.2322], ["In", 0.0, 0.25, 0.1857], ["In", 0.25, 0.0, 0.1857], ["In", 0.0, 0.75, 0.1857], ["In", 0.25, 0.5, 0.1857], ["In", 0.5, 0.25, 0.1857], ["In", 0.75, 0.0, 0.1857], ["In", 0.5, 0.75, 0.1857], ["In", 0.75, 0.5, 0.1857], ["As", 0.125, 0.125, 0.1393], ["As", 0.375, 0.375, 0.1393], ["As", 0.125, 0.625, 0.1393], ["As", 0.375, 0.875, 0.1393], ["As", 0.625, 0.125, 0.1393], ["As", 0.875, 0.375, 0.1393], ["As", 0.625, 0.625, 0.1393], ["As", 0.875, 0.875, 0.1393], ["In", 0.9978, 0.0076, 0.0918], ["In", 0.2436, 0.2548, 0.0939], ["In", 0.0002, 0.5011, 0.0922], ["In", 0.247, 0.7529, 0.0938], ["In", 0.5034, 0.9992, 0.0901], ["In", 0.7494, 0.2492, 0.0909], ["In", 0.5016, 0.5008, 0.0924], ["In", 0.7527, 0.7459, 0.092], ["As", 0.1192, 0.3751, 0.0426], ["As", 0.3714, 0.1373, 0.0491], ["As", 0.1263, 0.884, 0.0461], ["As", 0.3706, 0.6271, 0.048], ["As", 0.6306, 0.3796, 0.0437], ["As", 0.8832, 0.1356, 0.0389], ["As", 0.6376, 0.8708, 0.0433], ["As", 0.8798, 0.6223, 0.0427], ["In", 0.9827, 0.2866, 0.9884], ["In", 0.2679, 0.9959, 0.0021], ["In", 0.9956, 0.7654, 0.0007], ["In", 0.2585, 0.4906, 0.0001], ["In", 0.4778, 0.2745, 0.0024], ["In", 0.7819, 0.9847, 0.9968], ["In", 0.4737, 0.7741, 0.0009], ["In", 0.7652, 0.4902, 0.994], ["O", 0.8917, 0.6932, 0.7144], ["O", 0.9479, 0.4632, 0.6445], ["O", 0.3288, 0.647, 0.5293], ["O", 0.1802, 0.2877, 0.5244], ["Y", 0.05, 0.3238, 0.7742], ["Y", 0.7369, 0.0608, 0.8803], ["Y", 0.1629, 0.1038, 0.9032], ["O", 0.3782, 0.3849, 0.5707], ["Y", 0.2994, 0.2504, 0.8269], ["Y", 0.4764, 0.5366, 0.5878], ["O", 0.6963, 0.3264, 0.517], ["Y", 0.1978, 0.7592, 0.6994], ["O", 0.8698, 0.8478, 0.9678], ["O", 0.4001, 0.4119, 0.977], ["O", 0.046, 0.8757, 0.7], ["Y", 0.2527, 0.4677, 0.5292], ["O", 0.3487, 0.9003, 0.7805], ["O", 0.1736, 0.297, 0.641], ["Y", 0.5522, 0.2677, 0.8888], ["O", 0.8214, 0.1153, 0.7121], ["O", 0.1118, 0.9148, 0.7887], ["O", 0.3754, 0.3747, 0.4847], ["Y", 0.755, 0.4939, 0.6456], ["Y", 0.9738, 0.5725, 0.8431], ["O", 0.6264, 0.1088, 0.4961], ["Y", 0.725, 0.8057, 0.8255], ["O", 0.5407, 0.7071, 0.5895], ["Y", 0.5085, 0.295, 0.5302], ["O", 0.8628, 0.3837, 0.9571], ["O", 0.6691, 0.2043, 0.7661], ["Y", 0.1887, 0.7059, 0.584], ["O", 0.8612, 0.153, 0.5215], ["O", 0.8831, 0.9464, 0.7698], ["O", 0.2649, 0.2559, 0.8915], ["O", 0.0506, 0.2486, 0.9308], ["Y", 0.2341, 0.9622, 0.5366], ["O", 0.3692, 0.6595, 0.7983], ["O", 0.427, 0.4553, 0.7615], ["O", 0.3716, 0.3952, 0.6691], ["O", 0.8835, 0.7105, 0.807], ["Y", 0.428, 0.7749, 0.6423], ["O", 0.8747, 0.8937, 0.4858], ["Y", 0.4698, 0.0242, 0.688], ["O", 0.6841, 0.9903, 0.8206], ["Y", 0.1519, 0.9987, 0.6464], ["O", 0.8382, 0.8724, 0.5729], ["O", 0.1045, 0.0504, 0.4998], ["O", 0.581, 0.2557, 0.5883], ["O", 0.7828, 0.8872, 0.6623], ["O", 0.7274, 0.0844, 0.5869], ["O", 0.3093, 0.8172, 0.8751], ["O", 0.3978, 0.1278, 0.7908], ["Y", 0.2562, 0.5401, 0.7619], ["O", 0.7618, 0.675, 0.6412], ["O", 0.7886, 0.2789, 0.6475], ["Y", 0.231, 0.7897, 0.8167], ["O", 0.0133, 0.1501, 0.7766], ["O", 0.8092, 0.8788, 0.8799], ["Y", 0.6853, 0.8169, 0.6037], ["Y", 0.7289, 0.544, 0.8894], ["O", 0.7829, 0.4618, 0.5806], ["O", 0.6973, 0.0021, 0.9433], ["O", 0.5361, 0.7026, 0.695], ["O", 0.5328, 0.0813, 0.8758], ["O", 0.288, 0.0431, 0.9425], ["O", 0.959, 0.3174, 0.7164], ["Y", 0.9846, 0.796, 0.7609], ["Y", 0.7149, 0.7542, 0.7006], ["O", 0.3173, 0.6155, 0.7047], ["O", 0.0952, 0.6382, 0.6678], ["Y", 0.9874, 0.0516, 0.7225], ["O", 0.1074, 0.6934, 0.8625], ["O", 0.4226, 0.9308, 0.9947], ["O", 0.6078, 0.1149, 0.6612], ["Y", 0.2357, 0.0486, 0.7719], ["Y", 0.225, 0.4968, 0.6522], ["O", 0.5486, 0.8558, 0.9237], ["O", 0.6546, 0.6978, 0.8751], ["O", 0.3211, 0.8881, 0.6774], ["Y", 0.4818, 0.5157, 0.7005], ["O", 0.7976, 0.4956, 0.8319], ["Y", 0.9872, 0.5185, 0.7072], ["Y", 0.7705, 0.2655, 0.5763], ["Y", 0.7672, 0.2931, 0.7174], ["Y", 0.8975, 0.2901, 0.8918], ["O", 0.1358, 0.5733, 0.4912], ["O", 0.537, 0.8241, 0.8226], ["O", 0.385, 0.5885, 0.886], ["O", 0.2175, 0.2615, 0.7666], ["O", 0.9603, 0.293, 0.583], ["O", 0.9895, 0.6711, 0.5856], ["Y", 0.2599, 0.2635, 0.7013], ["O", 0.9189, 0.4689, 0.5124], ["O", 0.5423, 0.9132, 0.6341], ["O", 0.1777, 0.0888, 0.7067], ["Y", 0.4828, 0.7729, 0.7626], ["Y", 0.289, 0.2261, 0.5896], ["Y", 0.4304, 0.4934, 0.8331], ["O", 0.9842, 0.0885, 0.6526], ["O", 0.0939, 0.7567, 0.9501], ["Y", 0.741, 0.5065, 0.5206], ["Y", 0.4545, 0.7921, 0.5389], ["O", 0.5158, 0.1984, 0.9495], ["O", 0.3762, 0.9135, 0.4978], ["Y", 0.7162, 0.8039, 0.9294], ["O", 0.4698, 0.3158, 0.8299], ["O", 0.4262, 0.1931, 0.7099], ["Y", 0.5069, 0.275, 0.7627], ["O", 0.882, 0.6425, 0.8963], ["Y", 0.484, 0.5345, 0.9406], ["O", 0.5688, 0.9436, 0.7398], ["Y", 0.9574, 0.7609, 0.6486], ["Y", 0.1707, 0.3984, 0.895], ["Y", 0.9884, 0.2777, 0.6499], ["O", 0.0594, 0.9579, 0.8848], ["O", 0.551, 0.5048, 0.5225], ["O", 0.1493, 0.6971, 0.7604], ["O", 0.2003, 0.5211, 0.9418], ["O", 0.3946, 0.136, 0.6309], ["Y", 0.7984, 0.5726, 0.773], ["O", 0.1815, 0.1051, 0.835], ["Y", 0.4843, 0.021, 0.939], ["Y", 0.978, 0.4853, 0.5786], ["O", 0.0186, 0.3949, 0.8582], ["Y", 0.0395, 0.1773, 0.5412], ["O", 0.3301, 0.846, 0.5801], ["O", 0.4057, 0.6944, 0.9514], ["O", 0.6646, 0.5833, 0.9546], ["O", 0.5622, 0.4533, 0.8886], ["Y", 0.2343, 0.6905, 0.9167], ["O", 0.4086, 0.1427, 0.5434], ["O", 0.3348, 0.6241, 0.6202], ["O", 0.6726, 0.7086, 0.7661], ["Y", 0.7595, 0.9966, 0.5304], ["O", 0.7843, 0.6853, 0.5128], ["O", 0.1597, 0.5119, 0.584], ["O", 0.1346, 0.8057, 0.527], ["O", 0.7229, 0.2456, 0.8886], ["Y", 0.0036, 0.0295, 0.8265], ["O", 0.9014, 0.1305, 0.866], ["O", 0.7919, 0.4826, 0.7138], ["Y", 0.7832, 0.0659, 0.6501], ["Y", 0.5374, 0.0686, 0.5912], ["O", 0.2559, 0.4362, 0.8305], ["O", 0.116, 0.8361, 0.6237], ["Y", 0.9373, 0.7722, 0.5358], ["O", 0.167, 0.0849, 0.5829], ["O", 0.5724, 0.4775, 0.6383], ["Y", 0.9811, 0.8053, 0.9011], ["Y", 0.5233, 0.2812, 0.6544], ["O", 0.9798, 0.5041, 0.7756], ["O", 0.5935, 0.3595, 0.7094], ["Y", 0.7206, 0.0363, 0.7582], ["Y", 0.4713, 0.7524, 0.8796], ["O", 0.5996, 0.9123, 0.5485], ["Y", 0.4974, 0.9995, 0.8173], ["O", 0.1591, 0.4388, 0.7161]]}, "structure_after_r2scan": {"lattice_angstrom": [[12.219, 0.0, 0.0], [0.0, 12.219, 0.0], [0.0, 0.0, 32.891]], "sites_fractional": [["In", 0.9937, 0.9796, 0.4561], ["In", 0.2565, 0.2595, 0.4644], ["In", 0.0027, 0.5008, 0.4602], ["In", 0.2221, 0.7085, 0.4797], ["In", 0.4726, 0.0352, 0.4902], ["In", 0.7485, 0.2161, 0.4728], ["In", 0.4864, 0.4906, 0.4612], ["In", 0.764, 0.7671, 0.4572], ["As", 0.1205, 0.3675, 0.4162], ["As", 0.376, 0.1204, 0.4231], ["As", 0.1351, 0.8532, 0.4203], ["As", 0.3692, 0.6341, 0.422], ["As", 0.633, 0.3675, 0.4216], ["As", 0.872, 0.1217, 0.4166], ["As", 0.6082, 0.8848, 0.4255], ["As", 0.8769, 0.6252, 0.4143], ["In", 0.996, 0.2458, 0.37], ["In", 0.2488, 0.9951, 0.3744], ["In", 0.0038, 0.7518, 0.3699], ["In", 0.251, 0.5015, 0.373], ["In", 0.4997, 0.2504, 0.3738], ["In", 0.7403, 0.9923, 0.3732], ["In", 0.5028, 0.7535, 0.3738], ["In", 0.7451, 0.4953, 0.3714], ["As", 0.125, 0.125, 0.3251], ["As", 0.375, 0.375, 0.3251], ["As", 0.125, 0.625, 0.3251], ["As", 0.375, 0.875, 0.3251], ["As", 0.625, 0.125, 0.3251], ["As", 0.875, 0.375, 0.3251], ["As", 0.625, 0.625, 0.3251], ["As", 0.875, 0.875, 0.3251], ["In", 0.0, 0.0, 0.2786], ["In", 0.25, 0.25, 0.2786], ["In", 0.0, 0.5, 0.2786], ["In", 0.25, 0.75, 0.2786], ["In", 0.5, 0.0, 0.2786], ["In", 0.75, 0.25, 0.2786], ["In", 0.5, 0.5, 0.2786], ["In", 0.75, 0.75, 0.2786], ["As", 0.125, 0.375, 0.2322], ["As", 0.375, 0.125, 0.2322], ["As", 0.125, 0.875, 0.2322], ["As", 0.375, 0.625, 0.2322], ["As", 0.625, 0.375, 0.2322], ["As", 0.875, 0.125, 0.2322], ["As", 0.625, 0.875, 0.2322], ["As", 0.875, 0.625, 0.2322], ["In", 0.0, 0.25, 0.1857], ["In", 0.25, 0.0, 0.1857], ["In", 0.0, 0.75, 0.1857], ["In", 0.25, 0.5, 0.1857], ["In", 0.5, 0.25, 0.1857], ["In", 0.75, 0.0, 0.1857], ["In", 0.5, 0.75, 0.1857], ["In", 0.75, 0.5, 0.1857], ["As", 0.125, 0.125, 0.1393], ["As", 0.375, 0.375, 0.1393], ["As", 0.125, 0.625, 0.1393], ["As", 0.375, 0.875, 0.1393], ["As", 0.625, 0.125, 0.1393], ["As", 0.875, 0.375, 0.1393], ["As", 0.625, 0.625, 0.1393], ["As", 0.875, 0.875, 0.1393], ["In", 0.9983, 0.006, 0.092], ["In", 0.2432, 0.2551, 0.0939], ["In", 0.0003, 0.5002, 0.092], ["In", 0.2501, 0.7508, 0.0925], ["In", 0.5036, 0.9975, 0.0903], ["In", 0.7491, 0.2483, 0.0912], ["In", 0.4987, 0.5037, 0.0915], ["In", 0.7533, 0.7448, 0.0917], ["As", 0.1156, 0.3701, 0.0434], ["As", 0.3721, 0.1357, 0.05], ["As", 0.1291, 0.8859, 0.046], ["As", 0.3764, 0.6327, 0.0451], ["As", 0.6284, 0.3783, 0.0444], ["As", 0.8764, 0.128, 0.0411], ["As", 0.6335, 0.8682, 0.044], ["As", 0.8787, 0.621, 0.0426], ["In", 0.9739, 0.2751, 0.9921], ["In", 0.2694, 0.9999, 0.0006], ["In", 0.9925, 0.7691, 0.0022], ["In", 0.255, 0.4906, 0.0032], ["In", 0.4758, 0.2724, 0.0027], ["In", 0.7726, 0.9799, 0.9965], ["In", 0.4847, 0.779, 0.9934], ["In", 0.7626, 0.487, 0.9946], ["O", 0.8925, 0.69, 0.7155], ["O", 0.9488, 0.4626, 0.6446], ["O", 0.3265, 0.6417, 0.5309], ["O", 0.1822, 0.2812, 0.5238], ["Y", 0.0539, 0.3242, 0.7688], ["Y", 0.7413, 0.0558, 0.8809], ["Y", 0.1557, 0.1066, 0.9043], ["O", 0.3779, 0.3815, 0.5715], ["Y", 0.294, 0.249, 0.827], ["Y", 0.4746, 0.5352, 0.5876], ["O", 0.6975, 0.3267, 0.5173], ["Y", 0.2005, 0.7573, 0.7026], ["O", 0.8629, 0.8449, 0.9691], ["O", 0.3948, 0.4095, 0.9796], ["O", 0.0483, 0.8731, 0.6974], ["Y", 0.2524, 0.4638, 0.5293], ["O", 0.3482, 0.8952, 0.7811], ["O", 0.174, 0.2952, 0.64], ["Y", 0.5554, 0.2625, 0.8877], ["O", 0.8207, 0.1149, 0.7129], ["O", 0.1135, 0.9115, 0.788], ["O", 0.3762, 0.3731, 0.4852], ["Y", 0.7531, 0.4925, 0.6451], ["Y", 0.9658, 0.5721, 0.8449], ["O", 0.6254, 0.1128, 0.4983], ["Y", 0.7211, 0.7994, 0.8272], ["O", 0.5368, 0.707, 0.5895], ["Y", 0.5137, 0.2989, 0.5306], ["O", 0.8605, 0.3783, 0.9603], ["O", 0.6661, 0.2018, 0.7666], ["Y", 0.1812, 0.697, 0.5865], ["O", 0.8569, 0.1513, 0.5223], ["O", 0.8876, 0.9476, 0.7692], ["O", 0.2411, 0.2698, 0.8902], ["O", 0.0254, 0.2081, 0.9378], ["Y", 0.2082, 0.9428, 0.5427], ["O", 0.3686, 0.6578, 0.7994], ["O", 0.4327, 0.4564, 0.7621], ["O", 0.3705, 0.392, 0.6709], ["O", 0.884, 0.712, 0.8079], ["Y", 0.4249, 0.7704, 0.6429], ["O", 0.8677, 0.8898, 0.4861], ["Y", 0.4699, 0.0197, 0.6886], ["O", 0.688, 0.9845, 0.8209], ["Y", 0.1427, 0.998, 0.6457], ["O", 0.8295, 0.8678, 0.5727], ["O", 0.0843, 0.0318, 0.5054], ["O", 0.5826, 0.256, 0.589], ["O", 0.7807, 0.8862, 0.6633], ["O", 0.7262, 0.0804, 0.5877], ["O", 0.3091, 0.8117, 0.8761], ["O", 0.3962, 0.1248, 0.7927], ["Y", 0.2569, 0.5363, 0.7622], ["O", 0.7584, 0.6742, 0.6415], ["O", 0.7892, 0.2767, 0.6477], ["Y", 0.2315, 0.7861, 0.8174], ["O", 0.0202, 0.1502, 0.775], ["O", 0.8031, 0.8719, 0.8825], ["Y", 0.6802, 0.8153, 0.6042], ["Y", 0.722, 0.5287, 0.8891], ["O", 0.7823, 0.4593, 0.5808], ["O", 0.689, 0.0207, 0.945], ["O", 0.5358, 0.7026, 0.6962], ["O", 0.5387, 0.0746, 0.8762], ["O", 0.2854, 0.0483, 0.9416], ["O", 0.9562, 0.3171, 0.7148], ["Y", 0.984, 0.7953, 0.7611], ["Y", 0.7152, 0.7507, 0.7005], ["O", 0.3185, 0.615, 0.7061], ["O", 0.102, 0.6459, 0.6643], ["Y", 0.9876, 0.0507, 0.7222], ["O", 0.1032, 0.6871, 0.8655], ["O", 0.4225, 0.933, 0.9929], ["O", 0.6065, 0.1133, 0.6618], ["Y", 0.2376, 0.0461, 0.7716], ["Y", 0.2246, 0.4913, 0.6518], ["O", 0.5587, 0.8371, 0.9314], ["O", 0.6456, 0.6826, 0.8743], ["O", 0.3207, 0.8817, 0.6793], ["Y", 0.4818, 0.5149, 0.7001], ["O", 0.7938, 0.4984, 0.8314], ["Y", 0.9858, 0.5205, 0.7064], ["Y", 0.7703, 0.2624, 0.5761], ["Y", 0.7644, 0.2913, 0.7169], ["Y", 0.903, 0.2838, 0.896], ["O", 0.1396, 0.5611, 0.4895], ["O", 0.5346, 0.8215, 0.8251], ["O", 0.3675, 0.5724, 0.8864], ["O", 0.2233, 0.2594, 0.7649], ["O", 0.9587, 0.2906, 0.5828], ["O", 0.982, 0.6654, 0.5863], ["Y", 0.2616, 0.2557, 0.6995], ["O", 0.9172, 0.4695, 0.5124], ["O", 0.539, 0.9112, 0.635], ["O", 0.1767, 0.0859, 0.7061], ["Y", 0.4825, 0.7697, 0.7634], ["Y", 0.2862, 0.2239, 0.5886], ["Y", 0.4331, 0.4921, 0.832], ["O", 0.9809, 0.0882, 0.653], ["O", 0.0872, 0.7632, 0.951], ["Y", 0.7393, 0.5053, 0.5207], ["Y", 0.4437, 0.7903, 0.5402], ["O", 0.5107, 0.2014, 0.9483], ["O", 0.3555, 0.9144, 0.5041], ["Y", 0.726, 0.7687, 0.9301], ["O", 0.466, 0.3135, 0.8303], ["O", 0.4251, 0.1867, 0.7106], ["Y", 0.5039, 0.2727, 0.7626], ["O", 0.8647, 0.6464, 0.8994], ["Y", 0.4743, 0.5272, 0.9408], ["O", 0.5649, 0.9455, 0.7429], ["Y", 0.9563, 0.7646, 0.6463], ["Y", 0.1887, 0.4324, 0.8894], ["Y", 0.9871, 0.2772, 0.649], ["O", 0.057, 0.9562, 0.8837], ["O", 0.5493, 0.5006, 0.523], ["O", 0.1475, 0.6921, 0.7618], ["O", 0.1994, 0.5285, 0.9458], ["O", 0.3931, 0.1383, 0.6303], ["Y", 0.8, 0.5728, 0.7721], ["O", 0.1812, 0.103, 0.8347], ["Y", 0.4997, 0.0218, 0.9399], ["Y", 0.9754, 0.4821, 0.5781], ["O", 0.0181, 0.4099, 0.8695], ["Y", 0.0371, 0.1757, 0.5403], ["O", 0.3205, 0.8332, 0.5841], ["O", 0.4025, 0.6906, 0.949], ["O", 0.6615, 0.5803, 0.9545], ["O", 0.5566, 0.4483, 0.8894], ["Y", 0.2293, 0.6957, 0.9198], ["O", 0.4189, 0.1401, 0.5414], ["O", 0.3359, 0.6155, 0.6214], ["O", 0.6729, 0.7088, 0.7668], ["Y", 0.7546, 0.9956, 0.5301], ["O", 0.7779, 0.6828, 0.5126], ["O", 0.1574, 0.5069, 0.5841], ["O", 0.1252, 0.7852, 0.527], ["O", 0.7263, 0.2472, 0.8896], ["Y", 0.0064, 0.0311, 0.8251], ["O", 0.9014, 0.1296, 0.8639], ["O", 0.7912, 0.4824, 0.7135], ["Y", 0.7833, 0.0648, 0.6507], ["Y", 0.5393, 0.0687, 0.593], ["O", 0.2565, 0.4381, 0.825], ["O", 0.0973, 0.8502, 0.613], ["Y", 0.9307, 0.7669, 0.5361], ["O", 0.1633, 0.086, 0.5836], ["O", 0.5704, 0.4776, 0.6387], ["Y", 0.9784, 0.8074, 0.9007], ["Y", 0.5209, 0.2801, 0.6542], ["O", 0.9776, 0.4993, 0.7765], ["O", 0.592, 0.3565, 0.7093], ["Y", 0.7215, 0.0348, 0.759], ["Y", 0.4699, 0.7474, 0.8822], ["O", 0.586, 0.9192, 0.5481], ["Y", 0.5002, 0.9962, 0.8161], ["O", 0.154, 0.4374, 0.716]]}, "definitions": "The barrier for holes is the channel's valence edge less the insulator's, and that for electrons is the insulator's conduction edge less the channel's. By our own rule, the glass's valence edge passes over one filled level for every 20 anions, which in oxides usually puts it 0.2 to 0.7 eV under the highest, and with nitrogen can put it further. Its conduction edge passes over up to as many empty levels that are spread over fewer than ten atoms.", "run_times": ["r²SCAN and HSE06 on the channel's crystal in our DFT code (8 atoms): 52 s on 16 vCPUs (AMD EPYC).", "melt, quench and vibrations of the glass with PET-MAD, 6 runs (100 atoms): 794 to 1,457 s each on 4 vCPUs (AMD EPYC, Intel Xeon).", "r²SCAN relaxation of the glass in our DFT code, 6 runs (100 atoms): 71 to 793 s each on 16 vCPUs (AMD EPYC, Intel Xeon).", "levels of the glass in our DFT code, once with HSE06 and twice with dielectric-dependent PBE0, 6 runs (100 atoms): 268 to 374 s each on 16 vCPUs (AMD EPYC, Intel Xeon).", "melt and quench of the insulator on the channel with PET-MAD, 10 runs (245 atoms): 550 to 1,357 s each on 16 vCPUs (AMD EPYC, Intel Xeon).", "r²SCAN relaxation of the stack in our DFT code, 10 runs (245 atoms): 278 to 586 s each on 16 vCPUs (AMD EPYC, Intel Xeon)."]}